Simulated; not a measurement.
{"material": "amorphous SiO₂/largely crystalline HfO₂ with an oxide layer of Tc", "family": "dipole layers between amorphous silica and largely crystalline hafnia", "design": {"dopant": "Tc", "codopant": null, "share": 50}, "added_cations_1e14_per_cm2": {"Tc": 7.26}, "method": "Learned potentials made this structure. NEP89 quenched the two films, and PET-MAD relaxed them, and then, with every mass set to 25 u, melted the middle of the stack at 5000 K, held it at 3200 K for 4.5 ps, cooled it to 1400 K in 9 ps and then to 100 K, and relaxed it. r²SCAN at 500 eV (PAW, Γ point, dipole correction) then relaxed it for up to 12 steps, towards 0.12 eV/Å. Atoms tagged 0 stayed where the potentials put them, and those tagged 2 moved as one body. The undoped stacks' and crystalline oxides' values were calculated beforehand in the DFT code, with the same PAW files. A threshold shift is the vacuum step of a blank, which is the same stack with a layer of HfO₂, less this stack's. In trials with Tc alone, no chain of bonds joined the silica to the hafnia in 8 of 11 cells. The shift of such a cell is that of two separate faces with the oxide between them, and not of a bonded gate stack.", "check_against_measurements": "This method missed its check: for six elements, differences between mean shifts were 0.32 V off, where 0.25 was allowed and predicting no change gives 0.44. That supports a large change's direction, and not its size. The other quantities are unchecked. No measured shift was compared for Tc.", "limits": "There is no silicon channel, gate metal or fixed charge, and the layer was put at the interface by hand. The potentials have no explicit long-range electrostatics. PET-MAD's energies favour large dipoles more than r²SCAN's do, so it probably exaggerates differences between layers. The slab's free faces can set its gap. The melt's height is fixed by an assumed volume for each oxide, which the added thickness mostly repeats.", "note": "This is one small glass. Its step scatters from glass to glass by 0.6 to 1.2 V, depending on the layer, so only the mean of many is a prediction. A state's shares are as the DFT code divides it among the atoms, and another division would give other shares.", "zero_of_the_shifts": "The blank only adds HfO₂ to HfO₂, which should shift nothing, yet its vacuum step lies 0.26 ± 0.05 V from that of the stack with no layer, for an unknown cause. So the zero of these shifts is unsure by about that much, and those from the blank were mostly more negative than the measured ones.", "r2SCAN": {"vacuum_step_hafnia_less_silica_eV": -0.515, "slab_gap_eV": 1.113, "highest_filled_state_shares": {"O": 0.95, "Si": 0.0, "Hf": 0.04, "Tc": 0.01}, "lowest_empty_state_shares": {"O": 0.48, "Si": 0.0, "Hf": 0.03, "Tc": 0.49}, "threshold_shift_V": -0.453, "largest_force_left_eV_per_angstrom": 0.654, "dopants": {"Tc": {"effective_coordination_number": 4.03, "oxygen_bond_angstrom": 1.737, "share_of_its_oxygens_on_Si": 0.06, "share_of_its_oxygens_on_Hf": 0.59}}, "Si_O_Si_bridges": 47, "oxygens_on_one_Si": 2, "O_O_bonds": 0}, "structure_from_the_learned_potentials": {"cell_angstrom": [10.5, 10.5, 33.0], "elements": "O O O Si O O Si O O Si Si Si O O Si Si O Si O Si O Si Si Si O O Si O Si O O O Si Si O O Si O O Si O O Si O O O O O O O O O O Si O Si Si O O Si O O O O O O O O Si O O O O Hf Hf O O O O O O O O Hf Hf O O Hf O O O Hf O O O O Hf Hf O O O O Hf O Hf O O O Hf O Hf Hf O O O O O Hf Hf Hf O O O Hf Hf O O Hf O Hf O O O Hf O Hf O O O O Hf O Hf O O Tc Tc O O O O O O O Tc O Tc O Tc O O O O O O O O O Tc O O O O O O O Tc O O Tc", "tags": "011011110011110001000010000011011101011110111101000011001110011110001010212112212221211212111111112222111222212212111221122122111222221121122211111111111111111111111111111111111111", "positions_angstrom": [[9.99, 1.163, 5.611], [6.619, 1.457, 10.861], [4.245, 8.66, 13.439], [6.334, 0.602, 7.4], [10.081, 8.244, 9.575], [7.819, 5.282, 12.658], [8.385, 3.892, 12.082], [0.368, 9.279, 11.688], [8.33, 4.993, 8.103], [7.31, 4.896, 9.367], [0.03, 1.638, 9.458], [4.123, 8.602, 9.987], [8.247, 9.73, 10.931], [0.718, 2.654, 10.472], [10.016, 8.405, 7.991], [2.273, 7.023, 7.221], [2.165, 5.665, 6.323], [7.541, 6.61, 11.792], [5.89, 4.426, 8.687], [10.462, 2.546, 6.4], [2.137, 4.033, 8.392], [7.879, 7.685, 6.177], [3.737, 3.459, 11.383], [8.198, 4.75, 6.486], [9.816, 9.944, 7.49], [5.176, 10.099, 6.848], [4.969, 8.501, 7.07], [7.59, 0.715, 6.382], [6.138, 2.187, 12.228], [7.131, 6.266, 10.237], [8.616, 7.689, 7.615], [3.769, 1.999, 10.652], [0.883, 3.848, 11.514], [9.503, 8.701, 11.016], [2.608, 6.528, 8.746], [7.998, 3.892, 10.478], [9.007, 10.452, 6.165], [2.333, 3.575, 12.267], [3.675, 4.695, 10.356], [7.697, 0.523, 10.125], [2.556, 0.098, 11.874], [3.49, 7.952, 6.626], [4.725, 7.345, 12.588], [8.915, 7.456, 11.835], [8.998, 1.412, 9.86], [5.023, 1.079, 12.749], [8.546, 9.016, 5.414], [9.996, 3.863, 12.356], [6.987, 0.029, 8.766], [0.841, 7.789, 7.27], [8.214, 6.169, 5.644], [1.482, 3.083, 6.039], [4.199, 7.409, 11.077], [4.048, 0.623, 11.501], [6.249, 7.796, 6.332], [5.566, 3.624, 7.288], [2.361, 5.155, 9.539], [6.333, 7.38, 12.523], [0.921, 0.31, 9.627], [2.477, 4.132, 6.807], [10.492, 2.224, 7.982], [7.56, 2.695, 12.853], [4.766, 9.963, 10.619], [2.529, 8.925, 9.857], [4.086, 6.041, 13.323], [5.664, 2.043, 7.601], [4.088, 3.887, 6.66], [4.992, 8.235, 8.659], [1.58, 9.888, 10.779], [6.736, 4.058, 6.24], [1.122, 5.196, 10.602], [9.41, 3.754, 6.056], [3.654, 0.404, 25.572], [9.013, 0.35, 23.47], [2.241, 5.66, 26.057], [8.821, 5.76, 21.263], [8.143, 0.476, 21.612], [8.862, 2.162, 27.537], [8.864, 9.158, 27.538], [5.195, 0.524, 21.8], [1.126, 0.411, 25.772], [6.377, 3.912, 25.772], [0.804, 9.162, 27.584], [8.444, 7.43, 23.379], [10.158, 0.41, 27.164], [6.403, 10.128, 14.583], [4.858, 5.561, 24.088], [2.242, 9.16, 26.058], [5.056, 2.189, 24.169], [8.863, 5.662, 27.54], [4.398, 8.588, 21.64], [8.812, 3.999, 23.321], [0.513, 6.813, 19.085], [1.924, 3.47, 17.84], [7.656, 9.327, 23.904], [6.073, 9.068, 20.022], [3.899, 0.449, 23.455], [8.963, 1.731, 20.22], [8.905, 7.405, 25.58], [3.612, 9.158, 27.53], [8.906, 0.406, 25.581], [0.803, 2.161, 27.585], [2.188, 6.857, 20.035], [0.325, 2.041, 20.534], [9.413, 7.555, 20.046], [6.378, 0.413, 25.772], [3.652, 3.908, 25.574], [1.124, 3.91, 25.769], [4.905, 7.41, 27.159], [2.159, 5.403, 23.953], [7.494, 9.162, 26.065], [2.24, 2.162, 26.057], [10.082, 8.97, 23.511], [6.051, 2.161, 27.586], [7.775, 5.589, 23.994], [6.327, 7.395, 22.832], [2.415, 1.896, 23.875], [4.905, 0.41, 27.158], [10.158, 3.91, 27.163], [1.12, 9.387, 22.37], [2.617, 0.354, 21.689], [1.127, 7.41, 25.771], [6.378, 7.412, 25.774], [1.585, 2.353, 22.044], [4.905, 3.91, 27.158], [6.052, 5.66, 27.586], [2.808, 6.736, 22.11], [4.066, 10.077, 20.274], [7.72, 0.988, 18.663], [7.492, 2.162, 26.064], [3.61, 2.159, 27.528], [3.612, 5.662, 27.529], [0.805, 5.659, 27.584], [10.157, 7.41, 27.163], [6.337, 3.918, 22.681], [4.381, 7.564, 23.424], [3.654, 7.406, 25.573], [0.315, 0.769, 22.737], [2.512, 9.19, 23.813], [8.902, 3.909, 25.581], [7.493, 5.661, 26.066], [6.052, 9.163, 27.585], [6.426, 9.331, 22.093], [10.141, 6.088, 23.446], [5.203, 3.537, 12.104], [0.99, 10.229, 18.754], [6.856, 9.968, 18.556], [10.266, 0.851, 18.331], [6.682, 9.372, 17.001], [8.265, 6.156, 18.914], [8.172, 2.187, 23.911], [8.33, 8.947, 18.967], [5.129, 9.394, 23.893], [3.41, 5.421, 19.208], [4.902, 3.862, 23.583], [4.609, 3.121, 18.091], [1.164, 5.717, 22.587], [8.442, 3.34, 21.345], [7.95, 4.759, 19.948], [3.625, 3.748, 22.464], [0.63, 7.398, 21.577], [5.226, 0.285, 18.694], [1.382, 4.878, 21.06], [3.26, 6.335, 16.128], [8.312, 8.309, 21.566], [1.455, 5.343, 14.374], [0.322, 3.745, 22.963], [2.478, 0.604, 18.869], [3.09, 5.38, 14.756], [3.624, 3.832, 15.121], [2.699, 8.692, 19.622], [4.097, 9.659, 16.133], [1.034, 9.192, 17.451], [5.797, 7.522, 15.428], [2.991, 2.759, 20.327], [8.533, 3.46, 18.925], [5.195, 9.041, 15.012], [0.231, 9.489, 20.25], [6.291, 4.688, 20.098], [3.234, 3.676, 18.862]]}, "structure_after_r2SCAN": {"cell_angstrom": [10.5, 10.5, 33.0], "elements": "O O O Si O O Si O O Si Si Si O O Si Si O Si O Si O Si Si Si O O Si O Si O O O Si Si O O Si O O Si O O Si O O O O O O O O O O Si O Si Si O O Si O O O O O O O O Si O O O O Hf Hf O O O O O O O O Hf Hf O O Hf O O O Hf O O O O Hf Hf O O O O Hf O Hf O O O Hf O Hf Hf O O O O O Hf Hf Hf O O O Hf Hf O O Hf O Hf O O O Hf O Hf O O O O Hf O Hf O O Tc Tc O O O O O O O Tc O Tc O Tc O O O O O O O O O Tc O O O O O O O Tc O O Tc", "tags": "011011110011110001000010000011011101011110111101000011001110011110001010212112212221211212111111112222111222212212111221122122111222221121122211111111111111111111111111111111111111", "positions_angstrom": [[9.99, 1.163, 5.611], [6.654, 1.442, 10.873], [4.531, 8.806, 13.506], [6.334, 0.602, 7.4], [10.106, 8.253, 9.569], [7.849, 5.276, 12.656], [8.399, 3.884, 12.076], [0.377, 9.319, 11.675], [8.33, 4.993, 8.103], [7.31, 4.896, 9.367], [0.063, 1.63, 9.458], [4.158, 8.622, 10.004], [8.24, 9.683, 10.921], [0.738, 2.65, 10.476], [10.016, 8.405, 7.991], [2.273, 7.023, 7.221], [2.165, 5.665, 6.323], [7.618, 6.607, 11.788], [5.89, 4.426, 8.687], [10.462, 2.546, 6.4], [2.137, 4.033, 8.392], [7.879, 7.685, 6.177], [3.742, 3.481, 11.404], [8.198, 4.75, 6.486], [9.816, 9.944, 7.49], [5.176, 10.099, 6.848], [4.969, 8.501, 7.07], [7.59, 0.715, 6.382], [6.163, 2.186, 12.228], [7.152, 6.262, 10.249], [8.616, 7.689, 7.615], [3.773, 2.02, 10.676], [0.894, 3.85, 11.514], [9.532, 8.699, 11.014], [2.608, 6.528, 8.746], [7.999, 3.881, 10.473], [9.007, 10.452, 6.165], [2.339, 3.605, 12.284], [3.68, 4.709, 10.365], [7.717, 0.496, 10.126], [2.584, 0.092, 11.884], [3.49, 7.952, 6.626], [4.88, 7.462, 12.641], [9.014, 7.41, 11.808], [9.041, 1.361, 9.877], [5.047, 1.073, 12.759], [8.546, 9.016, 5.414], [10.008, 3.855, 12.349], [6.987, 0.029, 8.766], [0.841, 7.789, 7.27], [8.214, 6.169, 5.644], [1.482, 3.083, 6.039], [4.302, 7.483, 11.144], [4.059, 0.641, 11.505], [6.249, 7.796, 6.332], [5.566, 3.624, 7.288], [2.365, 5.153, 9.538], [6.484, 7.442, 12.564], [0.991, 0.322, 9.608], [2.477, 4.132, 6.807], [10.492, 2.224, 7.982], [7.575, 2.699, 12.859], [4.78, 10.011, 10.59], [2.556, 8.897, 9.892], [4.251, 6.163, 13.392], [5.664, 2.043, 7.601], [4.088, 3.887, 6.66], [4.992, 8.235, 8.659], [1.61, 9.893, 10.778], [6.736, 4.058, 6.24], [1.119, 5.192, 10.591], [9.41, 3.754, 6.056], [4.963, 1.275, 25.914], [10.287, 1.214, 23.814], [3.55, 6.532, 26.399], [10.135, 6.709, 21.43], [9.419, 1.39, 21.952], [10.171, 3.033, 27.879], [10.173, 10.029, 27.88], [6.451, 1.401, 22.127], [2.435, 1.282, 26.114], [7.686, 4.783, 26.114], [2.113, 10.033, 27.926], [9.723, 8.343, 23.72], [11.467, 1.281, 27.506], [7.044, 10.257, 14.188], [6.102, 6.46, 24.422], [3.551, 10.032, 26.4], [6.335, 3.045, 24.516], [10.172, 6.533, 27.881], [5.683, 9.452, 21.976], [10.046, 4.828, 23.643], [1.709, 7.789, 19.364], [2.744, 4.376, 18.372], [8.932, 10.217, 24.237], [7.322, 10.023, 20.309], [5.184, 1.33, 23.794], [10.149, 2.672, 20.55], [10.214, 8.276, 25.922], [4.921, 10.029, 27.872], [10.215, 1.277, 25.923], [2.112, 3.033, 27.927], [3.385, 7.77, 20.304], [1.525, 2.83, 20.906], [10.589, 8.538, 20.27], [7.687, 1.284, 26.114], [4.961, 4.779, 25.916], [2.433, 4.782, 26.111], [6.214, 8.282, 27.501], [3.388, 6.221, 24.285], [8.803, 10.033, 26.407], [3.549, 3.033, 26.399], [11.356, 9.835, 23.829], [7.36, 3.032, 27.928], [9.119, 6.469, 24.318], [7.638, 8.29, 23.159], [3.705, 2.78, 24.207], [6.214, 1.281, 27.5], [11.467, 4.781, 27.505], [2.406, 10.26, 22.708], [3.873, 1.215, 22.02], [2.436, 8.281, 26.113], [7.688, 8.283, 26.116], [2.809, 3.174, 22.406], [6.214, 4.781, 27.5], [7.361, 6.531, 27.928], [4.082, 7.583, 22.425], [5.323, 10.938, 20.601], [8.828, 1.999, 18.999], [8.801, 3.033, 26.406], [4.919, 3.03, 27.87], [4.921, 6.533, 27.871], [2.114, 6.531, 27.926], [11.466, 8.281, 27.505], [7.637, 4.796, 23.086], [5.706, 8.459, 23.765], [4.963, 8.277, 25.915], [1.606, 1.626, 23.14], [3.79, 10.056, 24.145], [10.212, 4.78, 25.923], [8.802, 6.532, 26.408], [7.361, 10.034, 27.927], [7.714, 10.221, 22.371], [11.456, 7.03, 23.702], [5.213, 3.53, 12.117], [2.111, 11.245, 19.062], [8.044, 10.952, 18.768], [11.389, 1.855, 18.61], [7.918, 10.457, 17.176], [9.373, 7.155, 19.134], [9.434, 3.044, 24.256], [9.523, 9.932, 19.187], [6.421, 10.278, 24.233], [4.52, 6.27, 19.441], [6.184, 4.736, 23.962], [5.435, 3.931, 18.199], [2.47, 6.633, 22.893], [9.677, 4.275, 21.649], [9.234, 5.739, 20.17], [4.938, 4.62, 22.82], [1.937, 8.325, 21.854], [6.343, 1.102, 18.91], [2.559, 5.814, 21.35], [3.363, 6.693, 16.092], [9.604, 9.214, 21.886], [1.513, 5.819, 14.272], [1.554, 4.614, 23.254], [3.622, 1.549, 19.207], [3.108, 5.678, 14.781], [3.427, 4.099, 15.237], [3.976, 9.571, 19.946], [4.811, 10.637, 15.778], [2.186, 10.171, 17.792], [6.135, 8.227, 15.795], [4.168, 3.666, 20.682], [9.857, 4.43, 19.207], [5.665, 9.531, 14.833], [1.432, 10.426, 20.546], [7.593, 5.548, 20.425], [4.21, 4.531, 19.162]]}, "run_times": ["melt and quench of 2 cells with the learned potential PET-MAD, 64 runs (180 atoms): 2,883 to 8,793 s each on 4 vCPUs (AMD EPYC, Intel Xeon).", "r²SCAN relaxation, 114 runs (180 atoms): 167 to 1,161 s each on 16 vCPUs (AMD EPYC, Intel Xeon).", "HSE06 single point, 4 runs (180 atoms): 916 to 1,909 s each on 16 vCPUs (AMD EPYC, Intel Xeon).", "r²SCAN relaxation (180 atoms): 895 s on 16 vCPUs (AMD EPYC)."]}